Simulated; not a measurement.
{"formula": "ScZrAu2", "space_group": "P4/mmm", "property": "optical response and colour of a metal", "method": {"name": "r²SCAN", "program": "dft", "known_error": "In our tests on 21 metals, its reflectance near 633 nm missed the measured one by 4 percentage points in the median, but by 19 to 28 in copper, TiN and AuAl₂, and in an earlier test by 38 in VN."}, "notes": ["The spectrum is that of independent particles, without local fields or spin–orbit coupling. The free electrons' damping isn't calculated, but taken as 0.1 eV. The transitions between bands are smeared by 0.1 eV, and their lifetimes, which would smooth peaks and dips, are left out.", "A reflectance is a flat surface's at normal incidence, and the colour is that of its mirror reflection in daylight. They and ε are means over polarisations. The film is free-standing and has that mean ε, and the sunlight is AM1.5G. The sphere is far smaller than the wavelength, and a value for a range is a mean over photon energy. The dip is the lowest clear local minimum from 390 to 750 nm, and its place is only rough.", "r²SCAN puts the filled d bands of Au too high, so any transitions from them begin too low, in a true metal by some tenths of an eV. These are the figures of the magnetic order that is given, and can change much with that order. The plasma energy and colour can be far off if the moments are false.", "The lowest plasmon is taken as the first energy at which ε₁ rises through zero with an ε₂ under 2, or under 5 if that zero is sharp. The strongest peak of energy loss can lie far higher. Over 8 eV ε₁ often grazes zero, so the plasmon can be many eV wide, and another zero could have counted. Its energy hasn't been tested against measurement."], "caution": "The crystal's structure or ground state is in some doubt; see the notes after the results.", "values": {"unscreened_plasma_energy_of_free_electrons_eV": 4.22, "least_unscreened_plasma_energy_over_polarisations_eV": 3.97, "polarisation_of_plasmon_and_onset": "along c", "lowest_plasmon_eV": 12.44, "interband_onset_eV": null, "reflectance_percent": {"450 nm": 30, "550 nm": 38, "633 nm": 53, "650 nm": 55}, "permittivity_at_633_nm": {"ε1": -4.3, "ε2": 8.1}, "dip_in_reflectance": {"wavelength_nm": 480, "reflectance_percent": 29}, "interband_ε2": {"0.5 eV": 94, "0.75 eV": 55, "1 eV": 22, "1.25 eV": 14, "1.5 eV": 11, "2 eV": 7.5, "3 eV": 7.3, "5 eV": 8.2}, "plasmonic_quality_−ε1/ε2_at_633_nm": 0.53, "colour_CIELAB": {"L*": 69, "a*": 11, "b*": 13, "C*": 17}, "sunlight_absorbed_by_an_opaque_piece_percent": 41, "daylight_through_a_10_nm_film_percent": 52, "width_of_hyperbolic_range_eV": 0.0, "absorption_of_a_small_sphere_in_water_um2_per_um3": {"400 to 700 nm": 25, "700 to 1350 nm": 7.4}, "mean_interband_ε2_from_800_to_2500_nm": 35}, "structure": {"cell": {"a": 4.863, "c": 3.334}, "sites": [["Sc", "1a", 0, 0, 0], ["Zr", "1c", 0.5, 0.5, 0], ["Au", "2e", 0, 0.5, 0.5]], "relaxed_in": "r²SCAN", "starting_structure": "a calculated one from the Alexandria database"}, "ground_state": {"method": "r²SCAN", "program": "dft", "energy_above_hull_meV_per_atom": 68, "magnetic_order": "antiferromagnetic"}, "notes_on_the_results": {"notes": ["The free electrons' plasma energy is 4.22 eV (4.0 across c and 4.7 along c). The plasmon is given for light polarised along c, where the crystal conducts best. That polarisation's ε₁ first rises through zero at 2.32 eV, but with an ε₂ of 6.6 that is too damped to count as a plasmon. The lowest zero that is sharp, or has little loss, is the plasmon at 12.44 eV.", "Up to 8 eV, the mean ε₂ of the transitions between bands has a local peak of 14 at 5.7 eV. For light polarised along c, the ε₂ of the transitions between bands is already over 1 at 0.3 eV, the lowest energy that is looked at, so no onset is given. A clear window, in which it stays under 1 just above the plasmon, is looked for only where the plasmon lies under 5 eV.", "At 633 nm, depending on the polarisation, it reflects 51% across c and 56% along c, a contrast of 5 points.", "Between 0.5 and 5 eV, a small sphere of it in water absorbs with its most prominent peak at 2.18 eV, where its cross-section for each volume is 32 μm² per μm³ and ε is −1.5 + 6.6i. The sphere's plasmon needs ε₁ near −3.5 and a small ε₂.", "From 5.70 eV to 5.95 eV, ε₁ is negative for one polarisation and positive for another. But to count as hyperbolic it has to be larger in size than ε₂ in both, and no such range is 0.05 eV wide. Within that stretch it comes nearest at 5.77 eV, where ε is 1.1 + 13i across c and −1.0 + 13i along c.", "The remaining notes are on the crystal's structure and ground state.", "Another structure of this formula, one built by analogy with a form of ScZrSi₂, in space group Amm2, lies 56 meV per atom below the crystal.", "DFT often gives a metal weak moments that the real one lacks, so this one's may not be real."]}, "run_times": {"this_property": ["r²SCAN single point with independent-particle optics (8 atoms, 1,300 k-points, 325-point k-mesh for the optics, 130 bands, k·p interpolation between the k-points, spin-polarised): 58 s on 16 vCPUs (Intel Xeon)."]}}